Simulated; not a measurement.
{"film": "amorphous In–Zn oxide (In:Zn = 1:1)", "defect": "one added H", "method": "Plane-wave PAW DFT in VASP 6.6.1, with the potentials In_d, Ga_d_GW, Zn, O and H, at 450 eV, in a periodic amorphous cell of about 72 metal atoms, made self-consistent at the one k-point (¼, ¼, ¼). Each run begins with a rough one in PBEsol, which in a charged cell gives a BRMIX warning, as it starts from neutral atoms. Every run is a single point at a structure that r²SCAN relaxed in our DFT code, in a cell that a learned potential had quenched. A defect's structure is a minimum from a search about one site. It needn't be the lowest there, nor its charge the stable one. The cell has one defect for about 100 O, and a uniform background cancels any charge. Its O are matched to the perfect film's by the least movement, which also names any vacant site, and a distance from the defect is from the nearest of that site and its H. r²SCAN and LAK are meta-GGAs, and HSE06 is a screened hybrid. A shift is a core electron's binding energy, as XPS sees it, less its element's mean in the perfect cell. An initial-state shift has no hole, and is that of the depth of r²SCAN's 1s level, for the metals too. A shift with the hole comes from the cost in total energy of taking an electron from one atom's O 1s, In 3d, Ga 2p or Zn 2p shell and out of the cell, while the valence electrons relax, without spin, and the atoms and the other core electrons are held. That cost less the 1s level's depth is set against its mean over eight O, or two atoms of that metal, drawn at random from the perfect cell, and the difference is added to the initial-state shift. A defect's cell is aligned with the perfect one on the levels of the half of the atoms that lie furthest from the defect. The atoms described are any hydroxyl's O, the nearest metal to any H on metal and, where electrons are trapped, the nearby metal or pair of metals whose spheres gain most s electrons in r²SCAN. Beside an H, those must also match the metals that hold the electrons in our DFT code. If that leaves no O or no metal, the most changed one is added, which is that within 4 Å whose 1s level the defect moves most, up or down. In, Ga and Zn count as bonded to O within 2.65, 2.35 and 2.5 Å, and to H within 2.45, 2.2 and 2.25, and H to O within 1.3.", "film's_making": "The film is modelled by 7 cubic, periodic and stoichiometric cells of 162 atoms, with no surface and no hydrogen of their own. A learned potential cooled each from a melt, at 10 K/ps from 1,900 to 700 K, at no pressure. 5 more of this film's cells were dropped for beginning to crystallise. r²SCAN relaxed the cells to zero pressure, though a cube keeps a shear stress of about 1 GPa, and aged them: it put a vacancy (neutral, and +2) or a proton at each O, or a hydride beside each metal atom, relaxed, undid that and relaxed again, and kept any form that was over 0.04 eV lower with no O–O or metal–metal bond. A wider search can still find lower ones. A sputtered or ALD film isn't made so, and its structure may differ.", "known_errors": "An initial-state shift can have the wrong sign beside a defect: in our first 450 or so defects, r²SCAN's hole added 0.4 to 1.0 eV at a hydroxyl, and took 0.3 to 1.0 eV from a metal with trapped electrons, 0.2 ± 0.1 from a hydride's metal and 0.1 ± 0.2 from an O beside a vacancy. Beside a charged defect that was alone, with no free carriers, the shifts would be roughly 0.2 eV higher for each positive charge and lower for each negative one, which can be 100% of them, and that isn't added. The few drawn atoms leave the zero of the shifts with a hole unsure by about 0.04 eV, or 8% of a shift of 0.5 eV. In five defects' cells, a cutoff of 600 eV or four k-points moved r²SCAN's shifts by at most 0.01 eV, or 2% of their mean size. Between gases, such shifts were within about 5% of those of PySCF with all electrons, though each metal had only two or three gases. No larger cell was tried, and no second code has repeated a film.", "lab_check": "Against hydroxyls' measured O 1s shifts in eight crystalline hydroxides and oxyhydroxides, r²SCAN's were 14% (0.16 eV) off on average, mostly too small, which passes our bar of 25%. LAK's and HSE06's were 12% off. In amorphous InGaZnO₄, ZnGa₂O₄ and ZnAl₂O₄, seven separations of O 1s from a metal's line, less the same in that metal's own oxide, were 92% (0.23 eV) off in r²SCAN, which misses that bar, though the sources themselves scatter by 0.1 to 0.3 eV. The shifts of metal–metal bonds in GaSe and InSe had the right sign and were 33% too small, but are too few for a test. No shift at a vacancy or a hydride was checked.", "series": "XPS shifts: added H atoms in amorphous In–Zn oxide (In:Zn = 1:1)", "cell": {"name": "cell 2, site 135", "atoms_with_no_defect": "In36 Zn36 O90", "side_Å": 12.77, "film's_density_g/cm³": 6.32}, "charge": "−1", "hydrogen_is": "H on metal", "atoms_within_4_Å_of_the_defect_or_described_below,_by_their_numbers_in_this_cell,_xyz_in_Å": "H 162: 0.00 0.00 0.00; Zn 70: 1.36 -0.63 -0.67; In 11: -0.95 0.74 -1.71; In 23: -1.30 0.11 1.90; O 97: 0.78 1.89 -1.18; O 88: -2.36 -0.08 0.09; O 72: 0.94 -2.40 0.02; Zn 56: 0.60 2.48 0.68; O 155: 0.31 -1.02 2.67; O 152: -1.40 -1.26 -2.28; O 150: 3.01 0.18 0.10; O 100: -0.52 2.01 2.27; Zn 51: -2.38 -1.93 -0.55; O 106: 2.28 -0.44 -2.49; O 93: -2.42 2.18 -1.53; In 0: 1.04 -2.91 2.08; O 111: 2.26 2.88 1.60", "about_this_form": ["This form came from a search for H on metal, which usually isn't the lowest at this charge: in r²SCAN a hydroxyl beside a metal–metal bond is often lower.", "The film doesn't go back once this defect is undone, so its changes include a lasting rearrangement."], "atoms": [{"line": "O 1s of atom 72", "is": "the most changed O within 4 Å", "neighbours_(and_how_many_O_each_metal_has)": "Zn at 1.95 Å (3 O), In at 2.06 Å (4 O), In at 2.12 Å (5 O)", "from_the_defect_Å": 2.58, "in_the_perfect_film": "Zn at 1.92 Å (4 O), In at 2.05 Å (4 O), In at 2.18 Å (5 O)", "moved_from_there_Å": 0.19, "initial-state_shift_in_r²SCAN_eV": -0.4, "of_which_the_change_from_the_perfect_film_eV": -0.48, "shift_with_the_hole_eV": {"r²SCAN": -0.34, "LAK": -0.34, "HSE06": -0.35}}, {"line": "Zn 2p of atom 70", "is": "the nearest metal to an H on metal", "neighbours": "O at 1.95, 1.99 and 2.05 Å; H at 1.64 Å; nearest metal In at 2.87 Å", "from_the_defect_Å": 1.64, "in_the_perfect_film": "O at 1.91, 1.92, 2.00 and 2.10 Å; nearest metal In at 3.01 Å", "moved_from_there_Å": 0.06, "initial-state_shift_in_r²SCAN_eV": 0.77, "of_which_the_change_from_the_perfect_film_eV": 0.6, "shift_with_the_hole_eV": {"r²SCAN": 0.43, "LAK": 0.4, "HSE06": 0.41}}], "other_atoms_within_4_Å": {"columns": "the atom (and its neighbours), its distance from the defect in Å, its initial-state shift in r²SCAN, and the change in that from the perfect film, in eV", "rows": ["In 11 (5 O and 1 H, was 5 O) 2.09 0.58 0.43", "In 23 (4 O and 1 H, was 4 O) 2.31 0.10 0.04", "O 97 (In2Zn, was InZn2) 2.36 -0.03 0.15", "O 88 (In2Zn2) 2.36 0.13 -0.10", "Zn 56 (4 O) 2.64 0.17 0.36", "O 155 (In3) 2.88 -0.22 -0.01", "O 152 (In3Zn) 2.96 0.45 0.04", "O 150 (In3Zn) 3.02 0.42 0.17", "O 100 (In2Zn2) 3.07 -0.03 0.14", "Zn 51 (4 O) 3.11 0.35 0.08", "O 106 (In2Zn2) 3.40 0.49 0.19", "O 93 (InZn3) 3.60 0.06 0.04", "In 0 (5 O) 3.73 -0.09 -0.16", "O 111 (In2Zn2) 4.00 0.14 -0.02"]}, "initial-state_shifts_in_r²SCAN_of_the_cell's_90_O": {"mean_change_from_the_perfect_film_of_the_10_within_4_Å_eV": 0.01, "greatest_eV": {"here": 0.73, "at_the_same_sites_in_the_perfect_film": 0.64}, "number_over_+0.8_eV": {"here": 0, "at_the_same_sites_in_the_perfect_film": 0}}, "rough_addition_to_the_shifts_beside_the_defect_if_it_were_alone,_with_no_background_or_free_carriers,_as_a_point_charge_in_the_film's_calculated_static_permittivity_eV": -0.18, "mean_seconds_for_one_hole_on_16_vCPUs,_with_the_last_two_starting_from_r²SCAN's_orbitals": {"the start in PBEsol": 213, "r²SCAN": 532, "LAK": 560, "HSE06": 2288}, "run_times": ["r²SCAN ground state, with core levels and field gradients, in VASP, 2 runs (162 to 163 atoms): 715 to 1,083 s each on 16 vCPUs (AMD EPYC).", "single points with a core hole in r²SCAN, then LAK, then HSE06, in VASP, 2 runs (163 atoms): 3,302 to 3,888 s each on 16 vCPUs (AMD EPYC).", "LAK ground state, with core levels and field gradients, in VASP (163 atoms): 534 s on 16 vCPUs (AMD EPYC).", "HSE06 ground state, with core levels and field gradients, in VASP (163 atoms): 2,152 s on 16 vCPUs (Intel Xeon)."]}